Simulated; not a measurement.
{"formula": "Fe2GeO5", "space_group": "Cmcm", "property": "band gap", "method": {"name": "HSE06, without phonons or spin–orbit coupling", "program": "dft", "known_error": "In our tests on 44 magnetic insulators of 3d metals, HSE06 missed the measured gap, mostly an edge of absorption, by 0.7 eV on average, and was usually too wide."}, "notes": ["Whether the gap is direct is judged in the zone of the magnetic cell, which is twice as large as the crystal's primitive cell and folds its bands.", "Excitations within a partly filled d shell can absorb light far below this gap.", "The remaining notes are on the crystal's structure and ground state.", "r²SCAN+U can choose the wrong magnetic order, or give one to a crystal that really has none."], "structure": {"cell": {"a": 3.73, "b": 9.836, "c": 9.661}, "sites": [["Fe", "8f", 0, 0.1373, 0.0688], ["Ge", "4c", 0, 0.8181, 0.25], ["O", "4c", 0, 0.265, 0.25], ["O", "8f", 0, 0.052, 0.6163], ["O", "8f", 0, 0.3065, 0.5921]], "relaxed_in": "r²SCAN+U (U = 2.5 eV on Fe)", "starting_structure": "a calculated one from the Open Quantum Materials Database"}, "values": {"band_gap_eV": 3.61, "gap_type": "indirect", "least_direct_gap_eV": 3.75, "sizes_of_the_largest_moments_within_atomic_spheres_μB": {"Fe": 3.94}}, "ground_state": {"method": "r²SCAN+U", "program": "dft", "energy_above_hull_meV_per_atom": 49, "band_gap_eV": 2.65, "magnetic_order": "antiferromagnetic"}, "run_times": {"this_property": ["HSE06 single point with band energies (32 atoms, 24 k-points, bands at 7 k-points, spin-polarised): 68 s on 16 vCPUs (AMD EPYC)."]}}